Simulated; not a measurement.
{"molecule": "InEt2", "what": "The cross section and rate for the ionisation of diethylindium by electrons, with its polarisability, in the gas", "formula": "C4H10In", "ligands": {"Et": "ethyl"}, "about": "Each species is calculated as one molecule in vacuum, in its lowest form found. Molecules are chosen to fill series, and some have never been made.", "series": ["The ions of MEt2, in the gas", "The ions of InEtX, in the gas", "The ions of InX2, in the gas", "The ions of InH₂₋ₙEtₙ, in the gas", "The ions of InMe₂₋ₙEtₙ, in the gas", "The ions of InEtₙ, in the gas", "The ions of InEt₂₋ₙClₙ, in the gas"], "method": {"structure": "The lowest form found of the neutral, a doublet, from starts that the learned potential OrbMol-v2 proposed. It was relaxed in ωB97X-D3(BJ), in PySCF.", "cross_section": "The binary-encounter-Bethe (BEB) model of Kim and Rudd (Phys. Rev. A 50, 3954), a formula with no fitted constant, on the binding and kinetic energies of Hartree–Fock orbitals from PySCF 2.15.1. Those are in def2-TZVP. The level with the largest share (100%) of the orbital that ωB97X-D3(BJ)'s ion lacks is moved to ωB97M-V's vertical ionisation energy, as is any that lies above that, and the others keep Hartree–Fock's energies, which are often too deep. The rates depend strongly on those levels, so they're rougher than the peak. It's the total over all the ions that a collision gives, but leaves out excitation followed by autoionisation. Orbitals of like energies are listed together. Atoms beyond Ne have that basis uncontracted, and SBKJC core potentials, after Huo and Kim (Chem. Phys. Lett. 319, 576). Ionisation from those cores is left out.", "on_G₀W₀'s_levels": "The same sum, on ωB97X-D3(BJ)'s orbitals in that basis, with their binding energies from PySCF's G₀W₀ (density-fitted, by analytic continuation), and with no level moved. Each estimates a band of the photoelectron spectrum, without spin–orbit coupling, though beyond about 20 eV a real band often breaks up into satellites. Levels that DFT puts deeper than 40 eV only keep DFT's energies, and are marked so. A level's make-up is Löwdin's, in the free atoms' orbitals. Each spin has levels of its own, which only roughly stand for the ion's multiplets.", "dipole_and_polarisability": "ωB97M-V without its VV10 term, in PySCF, with all electrons in x2c-TZVPPall and diffuse functions. The polarisability is the electronic part alone, from the dipole in small static fields."}, "checks_against_measurements": ["On 13 measured peak cross sections of main-group molecules (etchants, CO2 and halides of Si, Ga, Ge and Sn), BEB on Hartree–Fock's levels is off by a mean of 1.54 Å² (20.6%), and it misses the limits that were set beforehand (20% in values, 50% in their differences, and 85% of those with the right sign). Its mean signed error is -9.8%, and its largest is 3.71 Å². Its differences between related molecules are 38% off, and 10 of the 11 that are clearly not zero have the right sign. On those 13, BEB on G₀W₀'s levels is off by 22.7%, and misses the limits too. On 7 more (alcohols, oxides of nitrogen and C2H2), which are too few to judge, the two are off by 12.5% and 20.6%, or 16.1% and 19.5% with a rough value for SiMe4.", "The rates, and the cross sections away from the peak, aren't checked.", "On 240 measured photoelectron bands up to 20 eV, of 50 small closed-shell molecules with no metal (matched in order), G₀W₀ is off by a mean of 0.24 eV (1.6%) and at most 1.0 eV, which passes the limit of 3% that was set beforehand. On 58 measured first bands of closed shells, many with heavy atoms, G₀W₀ is off by a mean of 0.15 eV (1.3%) and at most 0.5 eV, which passes the limit of 3% that was set beforehand. Radicals' aren't checked.", "On 16 measured polarisabilities (of hydrides, halides, three metallocenes and OsO4), ωB97M-V is off by a mean of 0.31 Å³ (3.6%), which passes the limit of 6% that was set beforehand, as do its trends. It had no case like this one, so this counts as unchecked."], "vertical_ionisation_energy_eV": {"ωB97M-V": 6.62, "PBE0-D3(BJ)": 6.57, "r²SCAN-D4": 6.6, "B2GP-PLYP-D3(BJ)": 6.55, "CCSD(T)": 6.57}, "Hartree–Fock_orbitals_[binding_eV,kinetic_eV,electrons]": [[7.1, 21.5, 1, "moved to the ionisation energy"], [8.5, 31.1, 1], [9.5, 32.8, 1], [11.5, 25.5, 1], [12.5, 24.8, 1], [13.0, 27.6, 4], [13.7, 31.9, 4], [15.3, 25.1, 3], [15.8, 24.3, 3], [16.0, 23.7, 2], [22.1, 35.0, 4], [26.7, 75.7, 4], [27.3, 117.1, 4], [27.3, 122.8, 2], [27.7, 83.3, 4], [96.7, 89.6, 6], [144.0, 59.7, 2], [305.0, 436.0, 8]], "BEB_cross_section_Å²": {"8 eV": 0.316, "10 eV": 0.929, "12 eV": 1.64, "15 eV": 3.19, "20 eV": 6.64, "30 eV": 11.4, "50 eV": 15.2, "70 eV": 16.0, "100 eV": 15.4, "200 eV": 12.2, "500 eV": 7.26, "1000 eV": 4.43}, "its_peak": {"eV": 71, "Å²": 16.0}, "BEB_rate_coefficient_for_Maxwellian_electrons_m³_per_s": {"kT = 2 eV": {"value": 1.1e-15, "with_the_methods'_highest_and_lowest_ionisation_energies": [1.1e-15, 1.1e-15]}, "kT = 3 eV": {"value": 5.6e-15, "with_the_methods'_highest_and_lowest_ionisation_energies": [5.6e-15, 5.8e-15]}, "kT = 5 eV": {"value": 2.7e-14, "with_the_methods'_highest_and_lowest_ionisation_energies": [2.7e-14, 2.8e-14]}, "kT = 10 eV": {"value": 1.2e-13, "with_the_methods'_highest_and_lowest_ionisation_energies": [1.2e-13, 1.2e-13]}}, "on_G₀W₀'s_levels": {"G₀W₀_levels_[binding_eV,kinetic_eV,electrons,make-up]": [[6.8, 24.1, 1, "41% In 5p, 24% C 2p"], [8.3, 32.5, 1, "69% C 2p"], [8.9, 33.8, 1, "71% C 2p"], [11.3, 26.2, 1, "44% C 2p, 35% In 5s"], [11.9, 26.0, 1, "42% C 2p, 33% In 5s"], [12.3, 28.2, 4, "51% C 2p, 47% H 1s"], [12.8, 32.6, 4, "76% C 2p"], [14.3, 25.6, 3, "66% C 2p, 27% H 1s"], [14.5, 24.2, 1, "64% C 2p, 22% H 1s"], [14.9, 24.6, 4, "64% C 2p, 31% H 1s"], [19.7, 36.7, 4, "37% C 2s, 36% H 1s"], [23.3, 100.6, 4, "75% In 4d"], [23.7, 109.5, 2, "86% In 4d"], [23.8, 121.1, 4, "100% In 4d"], [24.0, 57.4, 4, "44% C 2s, 28% In 4d"], [84.4, 89.9, 6, "100% In 4p", "DFT's"], [127.6, 60.5, 2, "99% In 4s", "DFT's"], [279.1, 435.6, 8, "99% C 1s", "DFT's"]], "BEB_cross_section_Å²": {"8 eV": 0.251, "10 eV": 0.918, "12 eV": 1.65, "15 eV": 3.65, "20 eV": 7.55, "30 eV": 12.9, "50 eV": 17.0, "70 eV": 17.7, "100 eV": 17.0, "200 eV": 13.5, "500 eV": 7.95, "1000 eV": 4.85}, "its_peak": {"eV": 70, "Å²": 17.7}, "BEB_rate_coefficient_for_Maxwellian_electrons_m³_per_s": {"kT = 2 eV": 1.1e-15, "kT = 3 eV": 6e-15, "kT = 5 eV": 3e-14, "kT = 10 eV": 1.4e-13}, "agreement": "Its first level, at 6.77 eV, is 2% above ωB97M-V's vertical ionisation energy. Its peak is 11% above that on Hartree–Fock's levels, and its rate at kT = 3 eV is 7% above theirs."}, "in_ωB97M-V": {"dipole_moment_D": 0.31, "mean_polarisability_Å³": 15.6}, "atoms_in_ωB97X-D3(BJ)_Å": "In 0.000 0.000 0.000; C 3.095 -0.297 -0.161; C 1.994 -0.201 0.899; H 4.101 -0.382 0.287; H 2.960 -1.175 -0.815; H 3.109 0.588 -0.819; H 2.149 0.670 1.559; H 1.992 -1.085 1.559; C -1.430 0.348 -2.833; C -0.051 0.255 -2.181; H -2.009 1.198 -2.438; H -2.029 -0.559 -2.646; H -1.366 0.476 -3.928; H 0.531 -0.590 -2.593; H 0.549 1.161 -2.386", "run_times": ["ωB97X-D3(BJ) relaxations of a neutral species, with its vibrations, and its single points in four functionals and with spin–orbit coupling, and its ions at that structure, its Hartree–Fock orbitals and its dipole in small fields, in PySCF (15 atoms): 654 s on 8 vCPUs (AMD EPYC).", "ωB97X-D3(BJ) single points of a neutral and its cation, with the neutral's Hartree–Fock orbitals and G0W0 levels, in PySCF (15 atoms): 69 s on 4 vCPUs (AMD EPYC)."]}